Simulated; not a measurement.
{"reaction": "PbEt3 → PbEt2 + Et", "what": "Loss of Et from triethyllead as a radical, in the gas", "ligands": {"Et": "ethyl"}, "about": "Each species is calculated as one uncharged molecule in vacuum, in its lowest form found, whatever its form in a real solid, liquid or vapour. Molecules are chosen to fill series, and some have never been made.", "series": ["Loss of Et from MEt3 as a radical, in the gas", "Loss of X from PbX3 as a radical, in the gas", "Loss of Et from PbEtₙ as a radical, in the gas"], "method": {"program": "The DFT code, in Gaussian basis sets, with all electrons and scalar relativity (X2C).", "structures": "Shapes, conformers and spins were searched with the learned potential OrbMol-v2. The lowest few of each spin were then relaxed in PBE0-D3(BJ), which also gave the harmonic vibrations. That used x2c-TZVPPall on C and H, and the energies' basis on other atoms.", "energies": "Single points on those structures, each with a search for lower electronic states, in x2c-TZVPPall (quadruple zeta from K on) with added diffuse functions, and with no counterpoise correction. Open shells are unrestricted, and so is a singlet where that lowers it. Each species has the spin that is lowest in ωB97M-V, which is the main method. ωB97M(2) is a double hybrid.", "CCSD(T)": "On restricted Hartree–Fock orbitals, in x2c-TZVPPall, plus MP2's change on going to x2c-QZVPPall with added diffuse functions. Hf to Hg instead have cc-pwCVTZ-PP and cc-pwCVQZ-PP, with core potentials. The valence is correlated, with any shells just under it, and the rest is frozen. It isn't extrapolated to a complete basis.", "thermal_terms": "An ideal gas at 1 bar, of rigid rotors with PBE0-D3(BJ)'s unscaled harmonic vibrations. The entropy of modes under about 100 cm⁻¹ is damped by Grimme's formula. Only one conformer counts, so entropies and free energies of floppy molecules are rough. All the methods share these terms, and the spin–orbit shift.", "charges_and_bond_orders": "Intrinsic charges and spin populations come from the DFT code's own form of intrinsic atomic orbitals, and bond orders are Wiberg–Mayer indices in similar orbitals.", "spin_orbit_coupling": "Its shift is that of self-consistent two-component PBE0, in a triple-zeta basis with spin–orbit core potentials on heavy atoms. A light degenerate radical has its first-order lowering instead, and a free F, Cl or Br atom has its hydride's shift plus that lowering (an atom's from the DFT code's built-in PBE atom)."}, "check_against_measurements": "On 36 measured main-group bond enthalpies (nearly all to H, halogens or alkyls, and none of them to Ga or In), ωB97M-V is off by a mean of 10 kJ/mol (3.1%), and passes the marks that were set beforehand. Its changes between like molecules are 18% off, and 40 of the 40 clear ones have the right sign. The other methods' mean errors are PBE0-D3(BJ) 4.7% on 39, r²SCAN-D4 5.4% on 39, ωB97M(2) 3.3%, CCSD(T) 3.3% on 38. Cases that the two ωB97M functionals were probably fitted to don't count for those.", "check_of_the_search": "Of 139 random reactions that were searched again, with 2.5 times the effort and other random starts, 0 of 263 species and 2 of 32 saddles came out over 4 kJ/mol lower. The largest fall in a barrier was 41 kJ/mol (13%). The reaction enthalpies moved by a mean of 0.1 kJ/mol (0.04%). That leaves out 1 whose repeat hadn't ended.", "products_less_reactants": {"enthalpy_at_298_K_kJ_per_mol": {"ωB97M-V": 90.5, "PBE0-D3(BJ)": 90.3, "r²SCAN-D4": 84.8, "ωB97M(2)": 92.4, "CCSD(T)": 88.8}, "agreement": "The 5 values agree on its sign. They span 8 kJ/mol, or 8% of ωB97M-V's.", "its_parts_kJ_per_mol": {"ωB97M-V electronic energy": 110.3, "spin–orbit shift": -6.3, "PBE0-D3(BJ) zero-point energy": -16.6, "heating to 298 K": 3.1}, "PBE0-D3(BJ)_entropy_at_298_K_J_per_mol_K": 178, "ωB97M-V_Gibbs_energy_at_1_bar_kJ_per_mol": {"298 K": 38, "500 K": 0, "700 K": -37}, "D3(BJ)_dispersion's_part_of_PBE0's_value_kJ_per_mol": 14.0}, "the_broken_bond_in_PBE0-D3(BJ)": {"ligand": "Et", "distances_Å": {"Pb–C": 2.283}, "bond_order": 0.85, "relaxed_force_constant_N_per_m": 141, "ligand's_intrinsic_charge_e": -0.22, "ligand's_Bader_charge_e": -0.27, "electronic_energy_to_part_the_unrelaxed_fragments_kJ_per_mol": 150, "their_relaxation_afterwards_kJ_per_mol": {"the rest": -14, "the ligand": -26}}, "ceilings_on_the_rate": {"method": "A rough ceiling, as no path was searched: the equilibrium constant, times the rate at which the two products would rejoin if every collision of hard spheres 5 Å across did so, and at most kT/h. A barrier to rejoining, a change of spin or the need to line up makes the real rate lower, perhaps by powers of ten. It's the forward rate alone, in the high-pressure limit, so a small molecule at a reactor's pressure can be far slower, and a surface far faster. The rates aren't checked against measurements, and an error of 10 kJ/mol changes one 8-fold at 300 °C. The methods share their entropies, whose error can be tenfold too, and isn't in the spread.", "200 °C": {"log10_of_the_rate_per_s": {"ωB97M-V": 9.3, "PBE0-D3(BJ)": 9.3, "r²SCAN-D4": 9.9, "ωB97M(2)": 9.1, "CCSD(T)": 9.5}, "spread_across_methods_in_powers_of_ten": 0.8, "in_ωB97M-V": {"set_by": "the products' parting", "ΔH_kJ_per_mol": 90, "log10_of_the_prefactor_of_exp(−ΔH/RT)_per_s": 19.2}}, "300 °C": {"log10_of_the_rate_per_s": {"ωB97M-V": 11.0, "PBE0-D3(BJ)": 11.0, "r²SCAN-D4": 11.6, "ωB97M(2)": 10.9, "CCSD(T)": 11.2}, "spread_across_methods_in_powers_of_ten": 0.7, "in_ωB97M-V": {"set_by": "the products' parting", "ΔH_kJ_per_mol": 89, "log10_of_the_prefactor_of_exp(−ΔH/RT)_per_s": 19.1}}, "400 °C": {"log10_of_the_rate_per_s": {"ωB97M-V": 12.3, "PBE0-D3(BJ)": 12.3, "r²SCAN-D4": 12.7, "ωB97M(2)": 12.1, "CCSD(T)": 12.4}, "spread_across_methods_in_powers_of_ten": 0.6, "in_ωB97M-V": {"set_by": "the products' parting", "ΔH_kJ_per_mol": 88, "log10_of_the_prefactor_of_exp(−ΔH/RT)_per_s": 19.1}}}, "species": [{"species": "PbEt3", "name": "triethyllead", "formula": "C6H15Pb", "spin": "doublet", "⟨S²⟩_in_ωB97M-V": 0.754, "starts_relaxed": {"by the learned potential": 32, "by DFT, until clearly higher": 3}, "in_PBE0-D3(BJ)": {"bonds_to_the_centre": [{"ligand": "Et", "count": 3, "distances_Å": {"Pb–C": 2.282}, "bond_order": 0.86, "relaxed_force_constant_N_per_m": 141, "ligand's_intrinsic_charge_e": -0.21}], "angles_degrees": {"C–Pb–C": [104, 107]}, "centre's_charge_e": {"intrinsic": 0.65, "Bader": 0.82}, "centre's_intrinsic_spin_population": 0.65, "dipole_moment_D": 0.28, "highest_filled_level_eV": -5.17, "orbital_gap_eV": 2.45, "zero_point_energy_kJ_per_mol": 505.7, "entropy_at_298_K_J_per_mol_K": 469, "strongest_harmonic_infrared_bands_[cm⁻¹,km/mol]": [[655, 42], [1141, 141], [3021, 160], [3086, 84], [3131, 60]], "atoms_Å": "Pb 0.000 0.000 0.000; C -2.772 -1.156 1.078; C -1.480 -1.670 0.479; H -3.487 -1.967 1.255; H -2.603 -0.661 2.037; H -3.264 -0.432 0.424; H -1.639 -2.164 -0.484; H -0.970 -2.374 1.136; C -1.905 0.911 -2.317; C -1.255 1.553 -1.106; H -2.558 0.080 -2.038; H -2.521 1.628 -2.873; H -1.164 0.518 -3.017; H -0.590 2.372 -1.380; H -1.990 1.935 -0.397; C 2.120 0.313 -2.361; C 1.429 -0.793 -1.592; H 1.403 0.987 -2.836; H 2.752 0.922 -1.711; H 2.761 -0.085 -3.155; H 2.138 -1.455 -1.094; H 0.792 -1.407 -2.235"}}, {"species": "PbEt2", "name": "diethyllead", "formula": "C4H10Pb", "spin": "singlet", "spins_tried": ["singlet", "triplet"], "starts_relaxed": {"by the learned potential": 38, "by DFT, until clearly higher": 5}, "in_PBE0-D3(BJ)": {"bonds_to_the_centre": [{"ligand": "Et", "count": 2, "distances_Å": {"Pb–C": 2.288}, "bond_order": 0.91, "relaxed_force_constant_N_per_m": 150, "ligand's_intrinsic_charge_e": -0.29}], "angles_degrees": {"C–Pb–C": [91]}, "centre's_charge_e": {"intrinsic": 0.58, "Bader": 0.75}, "dipole_moment_D": 0.19, "highest_filled_level_eV": -5.75, "orbital_gap_eV": 3.5, "zero_point_energy_kJ_per_mol": 333.3, "entropy_at_298_K_J_per_mol_K": 391, "strongest_harmonic_infrared_bands_[cm⁻¹,km/mol]": [[417, 38], [445, 41], [3018, 158], [3076, 71], [3101, 106]], "atoms_Å": "Pb 0.000 0.000 0.000; C 2.840 -1.103 -1.127; C 2.225 0.142 -0.511; H 2.356 -1.369 -2.070; H 3.908 -0.981 -1.340; H 2.744 -1.970 -0.468; H 2.328 1.011 -1.169; H 2.723 0.415 0.426; C -1.348 2.648 1.311; C -0.034 2.172 0.719; H -1.310 3.695 1.628; H -2.170 2.561 0.594; H -1.633 2.060 2.188; H 0.254 2.770 -0.153; H 0.791 2.269 1.433"}}, {"species": "Et", "name": "ethyl radical", "formula": "C2H5", "smiles": "[CH2]C", "spin": "doublet", "⟨S²⟩_in_ωB97M-V": 0.753}], "run_times": ["search over shapes, conformers and spins, with the learned potential OrbMol-v2, 3 runs (7 to 22 atoms): 14 to 154 s each on 4 vCPUs (AMD EPYC, Intel Xeon).", "PBE0-D3(BJ) relaxations and vibrations, in the DFT code, 2 runs (15 to 22 atoms): 368 to 751 s each on 8 vCPUs (AMD EPYC).", "single points in four functionals, with PBE0's charges and bond orders, in the DFT code, 2 runs (15 to 22 atoms): 126 to 220 s each on 8 vCPUs (AMD EPYC).", "PBE0-D3(BJ) relaxations and vibrations, in the DFT code (7 atoms): 20 s on 4 vCPUs (AMD EPYC).", "single points in four functionals, with PBE0's charges and bond orders, in the DFT code (7 atoms): 19 s on 4 vCPUs (AMD EPYC).", "PBE0 single points without and with spin–orbit coupling, in the DFT code (22 atoms): 70 s on 8 vCPUs (AMD EPYC).", "CCSD(T) in a triple-zeta basis, and MP2 in a quadruple-zeta one, in the DFT code (22 atoms): 46 s on one H200.", "PBE0 single points without and with spin–orbit coupling, in the DFT code, 2 runs (7 to 15 atoms): 6 to 19 s each on 4 vCPUs (AMD EPYC).", "CCSD(T) in a triple-zeta basis, and MP2 in a quadruple-zeta one, in the DFT code (15 atoms): 97 s on 16 vCPUs (AMD EPYC).", "CCSD(T) in a triple-zeta basis, and MP2 in a quadruple-zeta one, in the DFT code (7 atoms): 9 s on 4 vCPUs (AMD EPYC).", "PBE0-D3(BJ) single points of the two unrelaxed fragments, in the DFT code (15 atoms): 14 s on 8 vCPUs (AMD EPYC)."]}